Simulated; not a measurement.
{"formula": "In3IBr2", "space_group": "I4/mmm", "property": "electric field gradients and quadrupole couplings", "method": {"name": "r²SCAN+rVV10", "program": "dft", "known_error": "In our tests on 74 crystals, 83 quadrupole couplings of various elements lay typically 10% from the measured ones, and within 25% four times in five, though small ones can be far off."}, "notes": ["The gradients are for atoms at rest. Vzz is the tensor's principal value of largest size. A coupling is the size of eQVzz/h, for the isotope's tabulated quadrupole moment Q (Stone, IAEA, INDC(NDS)-0833, 2021). A site's number counts its element's sites in the structure's order.", "Spin–orbit coupling is left out, which can move the gradients at and beside In and I. In our tests it moved some heavy elements' by next to nothing, and Bi's in Bi₂Se₃ by over half."], "caution": "The crystal's structure or ground state is in some doubt; see the notes after the results.", "structure": {"cell": {"a": 4.722, "c": 19.942}, "sites": [["In", "2a", 0, 0, 0], ["In", "4e", 0, 0, 0.3282], ["I", "2b", 0, 0, 0.5], ["Br", "4e", 0, 0, 0.1639]], "relaxed_in": "r²SCAN+rVV10", "starting_structure": "a calculated one from the Alexandria database"}, "values": {"sites": {"In1": {"Vzz_1e21_V_per_m2": 3.48, "asymmetry": 0.0, "isotope": "115In", "quadrupole_coupling_size_MHz": 64.9, "highest_NQR_line_MHz": 10.8}, "In2": {"Vzz_1e21_V_per_m2": -2.06, "asymmetry": 0.0, "isotope": "115In", "quadrupole_coupling_size_MHz": 38.5, "highest_NQR_line_MHz": 6.41}, "I": {"Vzz_1e21_V_per_m2": 0.75, "asymmetry": 0.0, "isotope": "127I", "quadrupole_coupling_size_MHz": 12.5, "highest_NQR_line_MHz": 3.76}, "Br": {"Vzz_1e21_V_per_m2": -0.094, "asymmetry": 0.0, "Vzz_axis": "along c (towards a neighbouring In)", "isotope": "79Br", "quadrupole_coupling_size_MHz": 0.701, "highest_NQR_line_MHz": 0.35}}}, "ground_state": {"method": "r²SCAN+rVV10", "program": "dft", "energy_above_hull_meV_per_atom": 82, "magnetic_order": "none"}, "notes_on_the_results": {"notes": ["By Löwdin's projections, Br's p orbital along the axis of Vzz holds 1.77 electrons, and the two across it 1.78 each on average. These counts move charge from anions to cations, so they compare only between sites with like neighbours, and to about 0.03 electron. In our tests an imbalance of under 0.2 electron followed the gradient poorly.", "The remaining notes are on the crystal's structure and ground state.", "At its size, the gap in r²SCAN+rVV10 is typically 20 to 40% too narrow, by our tests, and can be under half the real one."]}, "run_times": {"this_property": ["r²SCAN+rVV10 single point with electric field gradients (6 atoms, 243 k-points): 19 s on 4 vCPUs (Intel Xeon).", "r²SCAN+rVV10 single point (6 atoms, 243 k-points): 21 s on 4 vCPUs (Intel Xeon).", "Together these used 2.7 vCPU-minutes."]}}